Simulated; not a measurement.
{"formula": "K2Pr2IrO7", "space_group": "R-3c", "property": "relaxed structure and formation energy", "method": {"name": "r²SCAN", "program": "our DFT code", "known_error": "On compounds of trivalent lanthanides with 4f in the core in our tests, it missed measured volumes by 1.5% and five formation enthalpies by 0.1 eV per atom on average. Its competing phases and elements may have used any of our builds. Put on one zero, their energies agreed within 0.13 meV per atom in nine of ten, but about one magnetic run in fifty ended in another state."}, "notes": ["A learned potential took the relaxation's first steps, and DFT finished it. No distortion of lower symmetry was looked for, except any that an order of spins or orbitals brings, so the crystal may be unstable against one.", "The values with spin–orbit coupling rest on a further run, with no atom moved and the spins started along c. All the others leave it out.", "The hull is built from a list of measured and predicted phases of these elements, in the same method. Most of those were relaxed by a learned potential and then loosely by DFT, which in a few left the potential's cell as it was.", "A label such as O1 counts that element's sites, in the structure's order.", "The formation energy is relative to bcc K, double hcp Pr, fcc Ir and O₂ molecules.", "Our list of phases has no other structure of this formula, so none was compared.", "Pr is calculated as trivalent, with its 4f electrons held in the core, so their moment and levels are left out. Its PAW file is pslibrary's, regenerated with an added f projector that was set by agreement with VASP.", "Holding 4f in the core leaves false steps in formation energy from one lanthanide to the next. In our tests against measurement, and relative to La₂O₃, the sesquioxides in plain r²SCAN are bound too weakly by 0.4 eV for each Pr, 0.25 for Nd and 0.1 for Sm, and too strongly by up to 0.1 for Tb to Er and 0.2 for Tm. Gd's and Lu's, with 4f in the valence, are 0.15 and 0.2 too weak on that scale. The steps are smaller in alloys. The energy above the hull mostly cancels these steps. A frozen 4f shell overstates the lanthanides' contraction. In our r²SCAN tests against measured cells, insulators' volumes were typically 2% too large with Pr or Nd and 1 to 2% too small with Dy to Tm, against 0.5% too large with Y, La or Lu. Pr's filled 4f level can really lie above the anions' bands, and narrow the gap greatly. Pr₂O₃'s measured optical gap is 3.9 eV (quoted by Boust et al., arXiv:2110.00400), while in our test HSE06 gave 5.3 with Pr's 4f shell frozen.", "Its gap is called direct or indirect in the zone of the magnetic cell, which is twice as large as the crystal's primitive cell and folds its bands.", "With spin–orbit coupling a gap in r²SCAN is usually too narrow, so it needn't be nearer the real one than the gap without.", "Its values with spin–orbit coupling are our DFT code's without it, plus the changes that VASP finds in r²SCAN, since our DFT code can't add it with our PAW files that hold 4f electrons in the core.", "The magnetic orders were compared without spin–orbit coupling, which is strong on Ir, and can change which is lowest.", "r²SCAN can choose the wrong magnetic order, or give one to a crystal that really has none."], "caution": "Some of these results are doubtful; see the notes after them.", "values": {"formation_energy_eV_per_atom": -2.274, "energy_above_hull_meV_per_atom": 0, "band_gap_eV": 1.03, "gap_is_direct": true, "least_direct_gap_eV": 1.03, "density_g_per_cm3": 6.14, "volume_Å3_per_atom": 14.96, "magnetic_order_without_4f_moments": "antiferromagnetic", "kind_of_order_is_decided_in_this_method": true, "net_moment_without_4f_moments_μB_per_formula_unit": 0.0, "formation_energy_with_spin_orbit_eV_per_atom": -2.269, "band_gap_with_spin_orbit_eV": 0.9, "dimensions_of_bonding": 3, "is_polar": false, "nearest_neighbours_Å": {"Ir–O": 1.93, "Pr–O": 2.27, "K–O": 2.68}, "neighbours": {"K": "9 O (3 at 2.68, 3 at 2.81 and 3 at 3.29 Å) and 3 K at 3.30 Å", "Pr": "7 O (1 at 2.27, 3 at 2.44 and 3 at 2.65 Å) [3 more O at 3.25 Å]", "Ir": "6 O at 1.93 Å [IrO₆ octahedron, angles 87 to 93°]", "O1": "2 Pr at 2.27 Å (180° apart) and 6 K at 3.29 Å", "O2": "1 Ir at 1.93 Å, 2 Pr at 2.44 and 2.65 Å and 2 K at 2.68 and 2.81 Å"}, "shortest_distances_of_other_pairs_Å": {"K–Ir": 3.34, "Pr–Ir": 3.42, "Pr–Pr": 3.78, "K–Pr": 3.92}, "lowest_mixture_of_other_formulas": [{"formula": "K3IrO5", "space_group": "C2/m", "share_of_atoms": 0.438, "formation_energy_eV_per_atom": -1.322, "structure_is_from": "our own calculations"}, {"formula": "Pr5Ir2O12", "space_group": "C2/m", "share_of_atoms": 0.264, "formation_energy_eV_per_atom": -2.722, "structure_is_from": "Alexandria"}, {"formula": "Pr2O3", "space_group": "Ia-3", "share_of_atoms": 0.243, "formation_energy_eV_per_atom": -3.548, "structure_is_from": "the Materials Project"}, {"formula": "K3IrO4", "space_group": "I4/mmm", "share_of_atoms": 0.056, "formation_energy_eV_per_atom": -1.39, "structure_is_from": "Alexandria"}], "energy_above_that_mixture_meV_per_atom": -37}, "structure": {"cell": {"a": 5.691, "c": 38.412}, "sites": [["K", "12c", 0, 0, 0.0869], ["Pr", "12c", 0, 0, 0.191], ["Ir", "6b", 0, 0, 0], ["O", "6a", 0, 0, 0.25], ["O", "36f", 0.0142, 0.4357, 0.1939]], "relaxed_in": "r²SCAN", "before_relaxation": {"source": "a guess, made by putting other elements into another crystal's structure, and relaxing or resizing it with learned potentials", "space_group": "R-3c", "cell": {"a": 5.696, "c": 38.14}, "sites": [["K", "12c", 0, 0, 0.0875], ["Pr", "12c", 0, 0, 0.1908], ["Ir", "6b", 0, 0, 0], ["O", "6a", 0, 0, 0.25], ["O", "36f", 0.0161, 0.4263, 0.1938]]}}, "notes_on_the_results": {"notes": ["Through its 7 O, Pr shares edges with 3 Pr and 3 Ir, and a corner with 1 Pr. Through its 6 O, Ir shares edges with 6 Pr. That count leaves out K.", "The relaxed crystal is itself among the listed phases, one built by analogy with a form of K₂Nd₂IrO₇.", "In VASP's r²SCAN, the gap with spin–orbit coupling is 0.92 eV, against 1.04 eV without it. Its band edges weren't searched for again with spin–orbit coupling, so its gap with that may be too wide.", "Without a U, the gap in r²SCAN of a compound with moments on an open d shell can be several times too narrow."]}, "run_times": {"relaxation_and_ground_state": ["The learned potential PET-OMat, first guess at the structure, which DFT may not use (24 atoms): 11 s on 4 vCPUs (AMD EPYC).", "Our DFT code, r²SCAN single point, 5 runs (24 atoms): from 7 s (49 k-points, light settings) to 14 s (50 k-points, spin-polarised, light settings) on 4 vCPUs (AMD EPYC), summing to 57 s.", "Our DFT code, r²SCAN single point, 10 runs (spin-polarised): from 7 s (24 atoms, 49 k-points, light settings) to 31 s (48 atoms, 64 k-points, light settings) on 16 vCPUs (AMD EPYC), summing to 2.1 min.", "Our DFT code, r²SCAN relaxation (24 atoms, 50 k-points, spin-polarised, 6 steps): 9 s on 16 vCPUs (AMD EPYC).", "Our DFT code, r²SCAN single point with band energies, 2 runs (48 atoms, 72 k-points, spin-polarised): 40 s (bands at 44 k-points) and 49 s (bands at 43 k-points) on 16 vCPUs (AMD EPYC)."]}}